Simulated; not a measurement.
{"formula": "Sr3InCrO6", "space_group": "R-3c", "property": "band gap", "method": {"name": "HSE06, without phonons or spin–orbit coupling", "program": "dft", "known_error": "In our tests on 44 magnetic insulators of 3d metals, HSE06 missed the measured gap, mostly an edge of absorption, by 0.7 eV on average, and was usually too wide."}, "notes": ["Excitations within a partly filled d shell can absorb light far below this gap.", "HSE06 with spin–orbit coupling isn't set up here for magnets.", "Spin–orbit coupling, which is left out, may change this gap.", "Coordinates of k are in the reciprocal axes of the conventional cell.", "The remaining notes are on the crystal's structure and ground state.", "r²SCAN+U can choose the wrong magnetic order, or give one to a crystal that really has none."], "structure": {"cell": {"a": 9.693, "c": 11.169}, "sites": [["Sr", "18e", 0.3661, 0, 0.25], ["In", "6a", 0, 0, 0.25], ["Cr", "6b", 0, 0, 0], ["O", "36f", 0.0207, 0.1729, 0.3886]], "relaxed_in": "r²SCAN+U (U = 1 eV on Cr)", "starting_structure": "a calculated one from the Materials Cloud three-dimensional crystals database, as copied in the data set Massive Atomic Diversity"}, "values": {"band_gap_eV": 3.8, "gap_type": "indirect", "valence_top_at": "zone-boundary point k = (0.5, 0, 0.5)", "conduction_bottom_at": "Γ", "least_direct_gap_eV": 3.95, "least_direct_gap_at": "Γ", "band_gap_with_spin_orbit_eV": null, "sizes_of_the_largest_moments_within_atomic_spheres_μB": {"Cr": 2.46}}, "ground_state": {"method": "r²SCAN+U", "program": "dft", "energy_above_hull_meV_per_atom": 0, "band_gap_eV": 2.64, "magnetic_order": "antiferromagnetic"}, "run_times": {"this_property": ["HSE06 single point with band energies (22 atoms, 3×3×3 k-mesh, bands at 3 k-points, spin-polarised): 2.3 min on 16 vCPUs (AMD EPYC)."]}}